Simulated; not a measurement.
{"conductor": "Pt2Al3 (space group P-3m1)", "space_group": "P-3m1 (164)", "shape": "a free-standing (0001) film with both faces ending in Al that, as cut, lies 0.97 Å above the next layer, of Pt", "atoms_in_the_bare_cut's_repeat": "Al12Pt8", "nominal_thickness_nm_at_r²SCAN's_lattice": 2.08, "series": ["The (0001) films of Pt2Al3 (space group P-3m1) with both faces ending in Al that, as cut, lies 0.97 Å above the next layer, of Pt"], "about": "The ballistic conductance counts the channels that are open along the current, with the atoms at rest. It's the most that this perfect periodic structure could pass, with ideal contacts, and isn't a resistivity: a real line conducts far less once it's longer than a mean free path, and roughness can scatter its surface's states most.", "method": "Plane-wave PAW DFT in VASP, in r²SCAN, PBEsol, RPBE and PBEsol+SOC, at 450 eV, with the datasets Al and Pt, about 15 Å of vacuum and no dipole correction. The structure is r²SCAN's, and in PBEsol and RPBE it's scaled evenly to that method's own bulk volume, without being relaxed again. PBEsol+SOC adds spin–orbit coupling to PBEsol's converged potential, without further self-consistency. The self-consistent run, which gives the work function, has a Gaussian smearing of 0.06 eV, and k-points that span 60 Å or more. In its fixed potential we took the bands and their slopes at 556 k-points in r²SCAN, on a mesh that is 4 times as fine near the Fermi level. Our own script then continued each level linearly across its cell of that mesh, found the chemical potential at 300 K, and averaged the number of open channels over the electrons' energies. The bulk's values are calculated likewise, along the same direction. The nominal thickness is that of a layer that holds the conductor's atoms at the bulk's mean volume for an atom. The excess energy is at 0 K, over as much of the bulk crystal as its atoms make. 1 fΩ m² is 10⁻¹⁵ Ω m², and one quantum is 77.5 µS.", "structure_found_by": "It's a flat cut through the crystal. It keeps r²SCAN's bulk lattice along its plane, in the shortest repeat. PBEsol relaxed all its atoms, both as cut and from a shaken start with no symmetry. The shaken one ended no lower, to within 7 meV, so r²SCAN then relaxed the other. Longer repeats and other packings weren't searched, so it needn't be the lowest form, and a real film might reconstruct or break up. r²SCAN's relaxation has 0.1 eV of smearing, and k-points that span 40 Å or more. With those it also tried a start with parallel moments and one with mixed signs. No moment of 0.1 μB stayed that lowers the cell by 3 meV, so the final runs start with no spin.", "tests": "Our sums gave free electrons' exact conductance within 1% in one, two and three dimensions, but they can miscount at a node or a small gap, usually upwards, unless the mesh there is very fine. Several metals' bulk conductances are within about 1% of those that a second code, our DFT code, gave by another method, and CoSi's and CuAl2's within 3%. A finer mesh moved most tested bulks' by at most about 1%. In seven films, of Cu, Ru, Mo, NiAl, MoP, CoSi and NbAs, a cutoff of 600 eV, 5 Å more vacuum, denser k-points or a finer mesh for the bands moved r²SCAN's conductance by at most 1.1%, its excess energy by 0.4% and its work function by 0.03 eV (0.7%). ", "lab_check": "The conductance hasn't been checked against measurements. The work functions missed our check, on 24 clean faces of ten elements, in films of 1.5 nm or more, against Derry, Kern and Worth's recommended values (as arXiv:1902.07811 quotes them). On average r²SCAN's were 0.28 eV (5.9%) off, PBEsol's 0.20 eV (4.2%) and RPBE's 0.41 eV (8.7%), mostly too low, where our mark was 5%. Their changes between faces were 38 to 43% off, against a mark of 35%, though about 89% had the right sign.", "results": {"r²SCAN": {"ballistic_conductance_along": {"[11-20]": {"in_quanta_of_2e2_over_h_per_nm_of_width": 12.7, "per_area_of_the_cross_section_per_fOhm_m2": 0.473, "the_bulk's_per_fOhm_m2": 0.484, "over_the_bulk's": 0.977, "quanta_with_the_chemical_potential_shifted_by_eV": {"-0.2": 13.7, "-0.1": 13.2, "+0.1": 12.0, "+0.2": 11.2}, "conductivity_over_the_bulk's_if_all_states_had_one_lifetime": 0.933}, "[1-100]": {"in_quanta_of_2e2_over_h_per_nm_of_width": 12.4, "per_area_of_the_cross_section_per_fOhm_m2": 0.464, "the_bulk's_per_fOhm_m2": 0.483, "over_the_bulk's": 0.961, "quanta_with_the_chemical_potential_shifted_by_eV": {"-0.2": 13.6, "-0.1": 13.0, "+0.1": 11.7, "+0.2": 10.9}, "conductivity_over_the_bulk's_if_all_states_had_one_lifetime": 0.933}}, "density_of_states_at_the_chemical_potential_per_eV_and_atom_of_the_conductor": 0.166, "the_bulk's_density_of_states": 0.167, "work_function_eV": 4.32, "excess_energy_eV_per_atom": 0.155, "excess_energy_per_nominal_surface_J_m2": 1.62}, "PBEsol": {"lengths_scaled_by": 0.9989, "ballistic_conductance_along": {"[11-20]": {"in_quanta_of_2e2_over_h_per_nm_of_width": 12.7, "per_area_of_the_cross_section_per_fOhm_m2": 0.474, "the_bulk's_per_fOhm_m2": 0.485, "over_the_bulk's": 0.977, "quanta_with_the_chemical_potential_shifted_by_eV": {"-0.2": 13.9, "-0.1": 13.3, "+0.1": 11.8, "+0.2": 11.2}, "conductivity_over_the_bulk's_if_all_states_had_one_lifetime": 0.93}, "[1-100]": {"in_quanta_of_2e2_over_h_per_nm_of_width": 12.4, "per_area_of_the_cross_section_per_fOhm_m2": 0.465, "the_bulk's_per_fOhm_m2": 0.486, "over_the_bulk's": 0.957, "quanta_with_the_chemical_potential_shifted_by_eV": {"-0.2": 13.9, "-0.1": 13.1, "+0.1": 11.6, "+0.2": 10.9}, "conductivity_over_the_bulk's_if_all_states_had_one_lifetime": 0.93}}, "density_of_states_at_the_chemical_potential_per_eV_and_atom_of_the_conductor": 0.181, "the_bulk's_density_of_states": 0.176, "work_function_eV": 4.29, "excess_energy_eV_per_atom": 0.154, "excess_energy_per_nominal_surface_J_m2": 1.61}, "RPBE": {"lengths_scaled_by": 1.0132, "ballistic_conductance_along": {"[11-20]": {"in_quanta_of_2e2_over_h_per_nm_of_width": 12.5, "per_area_of_the_cross_section_per_fOhm_m2": 0.461, "the_bulk's_per_fOhm_m2": 0.474, "over_the_bulk's": 0.974, "quanta_with_the_chemical_potential_shifted_by_eV": {"-0.2": 13.9, "-0.1": 13.2, "+0.1": 11.7, "+0.2": 11.0}, "conductivity_over_the_bulk's_if_all_states_had_one_lifetime": 0.926}, "[1-100]": {"in_quanta_of_2e2_over_h_per_nm_of_width": 12.3, "per_area_of_the_cross_section_per_fOhm_m2": 0.453, "the_bulk's_per_fOhm_m2": 0.476, "over_the_bulk's": 0.953, "quanta_with_the_chemical_potential_shifted_by_eV": {"-0.2": 13.9, "-0.1": 13.0, "+0.1": 11.4, "+0.2": 10.8}, "conductivity_over_the_bulk's_if_all_states_had_one_lifetime": 0.926}}, "density_of_states_at_the_chemical_potential_per_eV_and_atom_of_the_conductor": 0.185, "the_bulk's_density_of_states": 0.181, "work_function_eV": 4.16, "excess_energy_eV_per_atom": 0.131, "excess_energy_per_nominal_surface_J_m2": 1.33}, "PBEsol+SOC": {"lengths_scaled_by": 0.9989, "ballistic_conductance_along": {"[11-20]": {"in_quanta_of_2e2_over_h_per_nm_of_width": 12.5, "per_area_of_the_cross_section_per_fOhm_m2": 0.468, "the_bulk's_per_fOhm_m2": 0.478, "over_the_bulk's": 0.979, "quanta_with_the_chemical_potential_shifted_by_eV": {"-0.2": 14.0, "-0.1": 13.3, "+0.1": 11.6, "+0.2": 11.1}, "conductivity_over_the_bulk's_if_all_states_had_one_lifetime": 0.928}, "[1-100]": {"in_quanta_of_2e2_over_h_per_nm_of_width": 12.2, "per_area_of_the_cross_section_per_fOhm_m2": 0.457, "the_bulk's_per_fOhm_m2": 0.474, "over_the_bulk's": 0.963, "quanta_with_the_chemical_potential_shifted_by_eV": {"-0.2": 13.9, "-0.1": 13.0, "+0.1": 11.3, "+0.2": 10.8}, "conductivity_over_the_bulk's_if_all_states_had_one_lifetime": 0.928}}, "density_of_states_at_the_chemical_potential_per_eV_and_atom_of_the_conductor": 0.197, "the_bulk's_density_of_states": 0.178}}, "agreement_on_the_conductance_per_area": {"[11-20]": {"range_across_methods_as_percent_of_their_mean": 3, "it_is": "within 3% of the bulk's in at least one method"}, "[1-100]": {"range_across_methods_as_percent_of_their_mean": 3, "it_is": "below the bulk's in every method"}}, "inside_the_film": {"about": "In r²SCAN. The shares of the conductance along [11-20] weigh each state by its projections on the atoms' spheres, which favour d orbitals.", "layers": 20, "spacings_of_the_top_layers_in_the_bulk_and_here_A": [[0.968, 0.827], [0.864, 0.804], [0.864, 0.992]], "percent_of_the_conductance_by_layer_from_the_top": [["Al", 1.8], ["Pt", 9.9], ["Al", 1.7], ["Pt", 9.4], ["Al", 1.3], ["Al", 1.5], ["Pt", 10.5], ["Al", 1.8], ["Pt", 10.5], ["Al", 1.7], ["Al", 1.7], ["Pt", 10.5], ["Al", 1.8], ["Pt", 10.5], ["Al", 1.5], ["Al", 1.3], ["Pt", 9.4], ["Al", 1.7], ["Pt", 9.9], ["Al", 1.8]]}, "structure_in_r²SCAN": {"repeat_A": [[4.2083, 0.0, 0.0], [2.1041, 3.6445, 0.0]], "currents'_directions": {"[11-20]": [1.0, 0.0, 0.0], "[1-100]": [0.0, -1.0, 0.0]}, "atoms_A": [["Al", 6.312, 1.215, 7.592], ["Pt", 2.104, -1.215, 8.419], ["Al", 4.208, 0.0, 9.223], ["Pt", 6.312, 1.215, 10.215], ["Al", 2.104, -1.215, 11.118], ["Al", 6.312, 1.215, 12.682], ["Pt", 2.104, -1.215, 13.643], ["Al", 4.208, 0.0, 14.502], ["Pt", 6.312, 1.215, 15.369], ["Al", 2.104, -1.215, 16.335], ["Al", 6.312, 1.215, 17.865], ["Pt", 2.104, -1.215, 18.831], ["Al", 4.208, 0.0, 19.698], ["Pt", 6.312, 1.215, 20.557], ["Al", 2.104, -1.215, 21.518], ["Al", 6.312, 1.215, 23.082], ["Pt", 2.104, -1.215, 23.985], ["Al", 4.208, 0.0, 24.977], ["Pt", 6.312, 1.215, 25.781], ["Al", 2.104, -1.215, 26.608]]}, "run_times": ["r²SCAN relaxation of a bulk crystal, in VASP, 2 runs (5 atoms): 61 to 203 s each on 16 vCPUs (AMD EPYC, Intel Xeon).", "r²SCAN bands of a bulk crystal, in VASP (5 atoms): 246 s on 32 vCPUs (AMD EPYC).", "PBEsol relaxation of a bulk crystal, in VASP, 2 runs (5 atoms): 23 to 69 s each on 16 vCPUs (AMD EPYC).", "PBEsol bands of a bulk crystal, in VASP (5 atoms): 150 s on 32 vCPUs (Intel Xeon).", "RPBE relaxation of a bulk crystal, in VASP, 2 runs (5 atoms): 21 to 86 s each on 16 vCPUs (AMD EPYC).", "RPBE bands of a bulk crystal, in VASP (5 atoms): 104 s on 32 vCPUs (AMD EPYC).", "PBEsol bands with spin–orbit coupling of a bulk crystal, in VASP (5 atoms): 819 s on 32 vCPUs (AMD EPYC).", "PBEsol relaxation of a film, in VASP, 2 runs (20 atoms): 284 to 898 s each on 16 vCPUs (AMD EPYC, Intel Xeon).", "r²SCAN relaxation of a film, in VASP (20 atoms): 578 s on 16 vCPUs (AMD EPYC).", "r²SCAN single point of a film, in VASP, 2 runs (20 atoms): 668 to 737 s each on 16 vCPUs (AMD EPYC).", "r²SCAN bands of a film, in VASP (20 atoms): 8,226 s on 16 vCPUs (AMD EPYC).", "r²SCAN single point of a bulk crystal, in VASP (5 atoms): 188 s on 16 vCPUs (AMD EPYC).", "PBEsol bands of a film, in VASP (20 atoms): 3,316 s on 16 vCPUs (Intel Xeon).", "PBEsol single point of a bulk crystal, in VASP (5 atoms): 92 s on 16 vCPUs (Intel Xeon).", "RPBE bands of a film, in VASP (20 atoms): 2,065 s on 16 vCPUs (AMD EPYC).", "RPBE single point of a bulk crystal, in VASP (5 atoms): 55 s on 16 vCPUs (Intel Xeon).", "PBEsol bands with spin–orbit coupling of a film, in VASP (20 atoms): 17,612 s on 16 vCPUs (Intel Xeon)."]}